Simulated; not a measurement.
{"kind": "the pinning of a ferroelectric domain wall by a point defect", "material": "AlN", "phase": "wurtzite (P6₃mc), whose non-polar parent has flat hexagonal layers. That phase is assumed, and needn't be the stable one, nor switch in practice", "condition": "a bulk crystal strained across its polar axis, by +2% in both directions, with c relaxed, as in a film", "wall": "180° wall on (10-10), the zigzag inversion boundary IDB*", "defect": "C in place of N, with a charge of −1", "site": "at (0.667, 0.333, 0) of the non-polar parent's cell", "method": "Plane-wave PAW DFT at 0 K, with no applied field and no zero-point energy, in our DFT code, whose builds are named with the runs below. The main method is r²SCAN+rVV10, on whose forces the structures were relaxed. The periodic cell has 216 sites and two walls, and is 25 Å long. Its vectors are held at the clean cell's, midway through a step. The defect repeats every 9.5 Å along the wall, one to 93 Å², and every energy is for that area. A uniform background balances its charge, with no correction. Its images make a charged sheet, whose field can attract a wall that is more polarisable than a domain. One wall was put at 4 places, 2.7 Å apart. At each, the defect began on its own site, wherever the switching had carried that, and its diffusion wasn't searched. Deep in a domain the defect lies 7.3 Å or more from either wall. Each time DFT relaxed it, the learned potential PET-MAD then relaxed 11 shaken copies, and DFT tried the lowest other forms that it found, and those from the wall's other places, if any. A wall's stated distance leaves out any slide or lean of under a fifth of a step. At its lowest place, the host's moves and any empty site count from a clean cell whose wall lies only about there, which can shift them by 0.1 Å or more. A climbing elastic band joins each place to the next. It began on the clean wall's path, and on another too where PET-MAD found a lower one from other orders of the moving rows. The wall was held flat, so that all the rows of atoms in one plane reverse together, and PET-MAD proposed the band's steps. A wall that moves row by row meets lower barriers. The values in r²SCAN, PBEsol, LDA and HSE06 are single points on the main method's structures, stretched to each one's own lattice, which tend to agree better than separate relaxations would. Our DFT code's energies are on a shifted 2×2×1 k-mesh, at a cutoff of 540 eV (510 in HSE06). Its search for lower electronic states was on for each of those points, which were closed shells, without spin.", "numerical_checks": "For 55 cases in AlN, GaN and ZnO, a cell of 1.5 or 2 times the area, with longer columns, changed 54 bindings by 0.012 eV on average (7% of their mean size, and 0.15 eV at most, though some under 0.04 eV rose by half or more), and one by 0.22 eV, or 46% (GaN's N vacancy with a charge of +3, which took another form in the wider cell). But the barrier through the defect, less the clean wall's, fell in 46 of the 47 that have one, on average by about 100% of its mean size, and in nine enough to change its sign. For three defects in PbTiO₃, at 2.25 times the area, those two changes were 27% and 87%. For six at HfO₂'s Pbca wall, at twice the area, they were 7% and 104%, and for a charged vacancy the second changed sign. At another of HfO₂'s (010) walls three bindings fell by 8 to 38%, most for a charged vacancy that had held the wall partway through a step. So barriers, and such bindings, hold only for the cell that is named. Other walls of fluorites, and the niobates, hadn't been compared so. In 16 cases VASP's bindings on the same structures differed by 4% on average. Three times as many shaken copies changed none of 15 defects in AlN, HfO₂ and PbTiO₃ by over 1 meV, but shakes can miss a lower form altogether. Only fluorites can have had such starts, and the method says if they did. ", "series": ["The 180° wall on (10-10), the zigzag inversion boundary IDB*, in AlN, a bulk crystal strained across its polar axis, by +2% in both directions, with c relaxed, as in a film, with a defect at (0.667, 0.333, 0) of the non-polar parent's cell, in a supercell of 216 sites, changing the defect", "The 180° wall on (10-10), the zigzag inversion boundary IDB*, in AlN, with C in place of N, with a charge of −1, at (0.667, 0.333, 0) of the non-polar parent's cell, changing the biaxial strain"], "lab_check": "No measured barrier or binding energy was found, nor any directly measured wall energy, so those are unchecked. The main method met five of six marks on walls' structure and gap, which were set beforehand. At GaN's (10-10) wall one domain's Ga layers lie 7.5 pm along c from the other's N layers, against a measured 8 ± 1 (7% less), and the wall expands by 4.7 pm, against 0 ± 4, which is the miss (1.7% of the planes' spacing; Labat et al., doi:10.1021/acsnano.5b03857). That plane is lower than (11-20), as is seen. The gap there is unchanged within 0.4%, where luminescence suggests a fall of 0.55% (arXiv:1607.04036). That met its mark only barely, so small changes of a gap shouldn't be trusted. In GaN with 31% Sc, the steps between facing columns are 2% larger for the metals, and 15% smaller for N, than those imaged in a film that its authors modelled at that share (arXiv:2312.08645).", "frame": "The wall lies in the xy plane, with the domain A above it and B below, and a step moves it upwards, so that B grows. From the non-polar parent, A's cations are shifted against its anions towards +x, and B's towards −x, and at a 90° wall both towards +z as well. A row is a line of atoms along x.", "meanings": "The binding energy is how far the lowest of the wall's places lies below the defect deep in the domain that it prefers. It's about zero or negative for a defect that repels the wall. The highest climb is the largest rise from any place to a later one as the wall passes, where steps beyond those calculated are taken to have the clean barrier.", "binding_energy_eV": {"r²SCAN+rVV10": 0.032, "r²SCAN": 0.032, "PBEsol": 0.026, "LDA": 0.027, "HSE06": 0.029}, "energy_deep_in_B_less_that_deep_in_A_eV": {"r²SCAN+rVV10": 0.0, "r²SCAN": 0.0, "PBEsol": 0.0, "LDA": 0.0, "HSE06": 0.0}, "clean_wall's_barrier_eV": {"r²SCAN+rVV10": 2.525, "r²SCAN": 2.541, "PBEsol": 2.288, "LDA": 2.367, "HSE06": 2.491}, "barrier_of_the_step_through_the_defect_upwards_and_downwards_eV": {"r²SCAN+rVV10": [2.425, 2.387], "r²SCAN": [2.444, 2.399], "PBEsol": [2.188, 2.161], "LDA": [2.263, 2.237], "HSE06": [2.392, 2.351]}, "highest_climb_to_pass_the_defect_upwards_and_downwards_eV": {"r²SCAN+rVV10": [2.576, 2.6], "r²SCAN": [2.593, 2.616], "PBEsol": [2.336, 2.356], "LDA": [2.416, 2.438], "HSE06": [2.541, 2.563]}, "agreement": "The methods agree on the sign of the defect's binding energy to the wall, and span 19% of the largest value. The methods agree on the sign of the barrier of the step through the defect, as the mean of its two directions, less the clean wall's, and span 6% of the largest value. The methods agree on the sign of the highest climb to pass the defect, in the harder direction, less the clean wall's barrier, and span 9% of the largest value.", "as_the_wall_passes": {"states": ["defect deep in A", "wall 4.6 Å below the defect", "top of band 1", "wall 1.8 Å below the defect", "top of band 2", "wall 0.9 Å above the defect", "top of band 3", "wall 3.7 Å above the defect", "defect deep in B"], "energies_eV": {"r²SCAN+rVV10": [0.0, -0.007, 2.569, -0.032, 2.393, 0.007, 2.544, 0.028, 0.0], "r²SCAN": [0.0, -0.008, 2.584, -0.032, 2.412, 0.013, 2.561, 0.028, 0.0], "PBEsol": [0.0, -0.006, 2.33, -0.026, 2.162, 0.001, 2.303, 0.026, 0.0], "LDA": [0.0, -0.006, 2.41, -0.028, 2.235, -0.002, 2.382, 0.027, 0.0], "HSE06": [0.0, -0.007, 2.534, -0.029, 2.362, 0.012, 2.511, 0.027, 0.0]}}, "in_r²SCAN+rVV10": {"clean_wall_energy_mJ_per_m2": 232, "single_domain": {"lattice_Å": {"a": 3.166, "c": 4.914}, "tensile_stress_GPa": {"a": 9.0, "c": 0.0}, "change_of_polarisation_as_the_wall_passes_by_Berry_phases_µC_per_cm2": 251.0}, "deep_in_A": {"C in place of N": {"distances_to_the_nearest_counter_ions_Å": [1.91, 1.91, 1.91, 1.92, 2.88], "Bader_charge": -3.09}, "furthest_move_of_a_host_atom": "Al, by 0.09 Å"}, "deep_in_B": {"C in place of N": {"distances_to_the_nearest_counter_ions_Å": [1.91, 1.91, 1.91, 1.92, 2.88], "Bader_charge": -3.09}, "furthest_move_of_a_host_atom": "Al, by 0.09 Å"}, "at_the_lowest_of_the_wall's_places": {"C in place of N": {"distances_to_the_nearest_counter_ions_Å": [1.9, 1.9, 1.91, 1.92, 2.89], "Bader_charge": -3.1}, "furthest_move_of_a_host_atom": "Al, by 0.08 Å"}}, "from_the_last_filled_level_to_the_first_empty_one_on_the_k-mesh_deep_in_A_deep_in_B_and_at_the_lowest_place_eV": {"about": "The charged sheet bends the bands across this cell, which can narrow these by 1 eV or more, and in a squat cell its images can widen them. So they're neither the crystal's gap nor a lone defect's level.", "r²SCAN+rVV10": [3.99, 3.99, 3.97], "HSE06": [4.68, 4.68, 4.66], "with_the_walls_and_no_defect": {"r²SCAN+rVV10": 5.14, "HSE06": 5.9}}, "structure_in_r²SCAN+rVV10": {"about": "The atoms within 3.9 Å of the defect at the lowest of the wall's places, in Å from it.", "atoms": ["C 0.000 0.000 0.000", "Al 0.521 1.587 -0.895", "Al 0.520 -1.588 -0.895", "Al 0.525 0.000 1.834", "Al -1.915 0.000 -0.011", "Al 2.894 0.000 -0.008", "N 2.446 0.000 1.870", "N 2.475 1.614 -0.930", "N 2.475 -1.615 -0.930", "N -2.538 -1.594 -0.893", "N -2.538 1.594 -0.893", "N -2.534 0.000 1.846", "N -0.043 3.187 -0.008", "N -0.043 -3.187 -0.008", "N -0.039 1.594 2.778", "N -0.039 -1.595 2.779", "N 0.424 1.601 -2.831", "N 0.423 -1.602 -2.831", "Al -0.136 0.000 -3.661", "Al 0.509 -3.155 1.822", "Al 0.509 3.156 1.822", "Al -1.940 -1.572 2.733", "Al -1.940 1.573 2.733", "Al -1.938 -3.155 -0.016", "Al -1.938 3.155 -0.016"]}, "run_times": ["r²SCAN+rVV10 relaxation of the unit cell in our DFT code, with starts or steps proposed by the learned potential PET-MAD, and its Berry phases, 2 runs (4 atoms): 26 to 32 s each on 8 vCPUs (AMD EPYC).", "r²SCAN+rVV10 relaxations and elastic bands of a clean wall in our DFT code, with starts or steps proposed by the learned potential PET-MAD (36 atoms): 250 s on 8 vCPUs (AMD EPYC).", "r²SCAN+rVV10 single points in our DFT code, with a search for lower electronic states (36 atoms): 34 s on 8 vCPUs (AMD EPYC).", "r²SCAN+rVV10 relaxations and elastic bands of the clean wall in the defect's cell, in our DFT code, with starts or steps proposed by the learned potential PET-MAD (216 atoms): 1,580 s on 16 vCPUs (AMD EPYC).", "r²SCAN+rVV10 relaxations of the defect with the wall at one place, in our DFT code, with starts or steps proposed by the learned potential PET-MAD, 6 runs (216 atoms): 102 to 314 s each on 16 vCPUs (AMD EPYC, Intel Xeon).", "r²SCAN+rVV10 relaxations in our DFT code, where the defect's forms at the wall's places differed, from each other's: 16 s on 16 vCPUs (Intel Xeon).", "r²SCAN+rVV10 elastic bands of one step of the wall, in our DFT code, with starts or steps proposed by the learned potential PET-MAD, 3 runs (216 atoms): 2,023 to 2,519 s each on 16 vCPUs (Intel Xeon).", "r²SCAN+rVV10 single points in our DFT code, with a search for lower electronic states, 2 runs (216 atoms): 273 to 282 s each on 16 vCPUs (AMD EPYC).", "r²SCAN relaxation of the unit cell in our DFT code, with starts or steps proposed by the learned potential PET-MAD, and its Berry phases, 2 runs (4 atoms): 22 to 35 s each on 8 vCPUs (AMD EPYC).", "r²SCAN single points in our DFT code, with a search for lower electronic states, 2 runs (216 atoms): 124 to 498 s each on 16 vCPUs (AMD EPYC, Intel Xeon).", "PBEsol relaxation of the unit cell in our DFT code, with starts or steps proposed by the learned potential PET-MAD, and its Berry phases, 2 runs (4 atoms): 20 to 24 s each on 8 vCPUs (AMD EPYC).", "PBEsol single points in our DFT code, with a search for lower electronic states, 2 runs (216 atoms): 152 to 259 s each on 16 vCPUs (AMD EPYC).", "LDA relaxation of the unit cell in our DFT code, with starts or steps proposed by the learned potential PET-MAD, and its Berry phases, 2 runs (4 atoms): 17 to 24 s each on 8 vCPUs (AMD EPYC).", "LDA single points in our DFT code, with a search for lower electronic states, 2 runs (216 atoms): 189 to 260 s each on 16 vCPUs (AMD EPYC, Intel Xeon).", "HSE06 relaxation of the unit cell in our DFT code, with starts or steps proposed by the learned potential PET-MAD, 2 runs (4 atoms): 19 to 27 s each on 8 vCPUs (AMD EPYC).", "HSE06 single points in our DFT code, with a search for lower electronic states, 2 runs (216 atoms): 5,883 to 8,202 s each on 16 vCPUs (Intel Xeon)."]}